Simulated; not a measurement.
{"formula": "PdCu5Au4", "space_group": "P4/mmm", "property": "Bader charges", "method": {"name": "r²SCAN, with Bader's analysis of the density", "program": "our DFT code", "known_error": "In our tests on over 100 crystals, our DFT code's and VASP's mean charges of an element differed by 0.01 e in the median, and by about 0.3 e at most, in perchlorates, where our DFT code's match a calculation with all the electrons."}, "notes": ["Sites are numbered by element in the order of the structure's list, and are given only where an element's atoms differ by 0.05 e or more.", "A Bader charge is not an oxidation state: in a salt it's usually smaller, and in an alloy it also counts how the atoms share the space.", "Our own script averages the atoms' charges, and gives any maximum of the density on a bond between two like atoms of a non-metal or metalloid to those atoms.", "Electrons between the atoms, as in an electride, count as an atom's unless the density has a maximum there.", "The values leave out spin–orbit coupling."], "structure": {"cell": {"a": 2.876, "c": 17.228}, "sites": [["Pd", "1a", 0, 0, 0], ["Cu", "1d", 0.5, 0.5, 0.5], ["Cu", "2h", 0.5, 0.5, 0.0934], ["Cu", "2h", 0.5, 0.5, 0.2961], ["Au", "2g", 0, 0, 0.194], ["Au", "2g", 0, 0, 0.3981]], "relaxed_in": "r²SCAN", "starting_structure": "a calculated one from the Alexandria database"}, "values": {"mean_charges_e": {"Pd": -0.29, "Cu": 0.34, "Au": -0.35}, "charges_of_unlike_sites_e": {"Cu1": 0.36, "Cu2": 0.3, "Cu3": 0.36}, "mean_basin_volumes_Å3": {"Pd": 15.8, "Cu": 10.9, "Au": 18.0}}, "ground_state": {"method": "r²SCAN", "program": "our DFT code", "energy_above_hull_meV_per_atom": 17, "magnetic_order": "none"}, "run_times": {"this_property": ["Our DFT code, r²SCAN single point with Bader charges (10 atoms, 576 k-points): 33 s on 4 vCPUs (AMD EPYC)."]}}